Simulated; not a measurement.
{"title": "CH₃* + H* → CH₄(g), at two bonded surface atoms (Ga–CH₃ and As–H) on GaAs(110), strained by +3.0% in its plane", "sort": "recombinative desorption", "process": "epitaxy on GaAs from the vapour, or its doping, pretreatment or contamination", "equation": "CH₃* + H* → CH₄(g)", "surface": "GaAs(110), strained by +3.0% in its plane: unreconstructed, and the face of cleavage rather than the usual one of growth. It is clean but for the reacting site. The site is two bonded surface atoms (Ga and As), of which the first bears CH₃ and the second H. In the equation, * marks a group on the surface.", "series": [{"series": "recombinative desorption, as the strain changes (reaction: CH₃* + H* → CH₄(g); crystal: GaAs; face: (110); cover of the other sites: none; at two bonded surface atoms (Ga–CH₃ and As–H))", "what_changes": "the strain", "here": "strained by +3.0% in its plane"}, {"series": "recombinative desorption, as the reaction changes (crystal: GaAs; face: (110); cover of the other sites: none; site: two bonded surface atoms; strain: strained by +3.0% in its plane)", "what_changes": "the reaction", "here": "CH₃* + H* → CH₄(g), at two bonded surface atoms (Ga–CH₃ and As–H)"}], "method": {"slab": "The slab has 5 atomic layers, and was built, before its strain, at the bulk's r²SCAN+rVV10 lattice constants. Its lowest layer is held, as is the underside's ending of H. The top's reconstruction and cover were chosen, and weren't tested against others. For this record DFT relaxed all but the 24 held atoms of the slab's 77 (Ga₃₀As₃₀CH₁₆), in a periodic cell of 12.34 by 11.63 Å at 90° (1.44 nm²) that is 25 Å high.", "dft": "Plane-wave PAW DFT in our DFT code, with a cutoff of 510 eV (around which the plane waves fade out), a 2×2 mesh of k-points shifted from Γ by 0.5 and 0.5 of a step, Gaussian smearing of 0.02 eV and a dipole correction. Each gas is one molecule in a box, at the same cutoff. Structures were converged on r²SCAN+rVV10's own forces, to 0.03 eV/Å unless a doubt says otherwise, by our optimiser, in which a learned potential only chooses the next point. Each energy is then a single point with a search for lower electronic states, magnetic ones included. The values in HSE06-D3(BJ), rev-vdW-DF2, RPBE and ωB97M-V are such single points on r²SCAN+rVV10's structures, and not those methods' own minima or saddles. RPBE has no dispersion term, so can put a state that dispersion binds, as it does a large adsorbed molecule, far too high.", "search": "Paths were searched with the potential PET-MAD (PET-MAD-S 1.6, learned from r²SCAN without spin), with D3(BJ) added. From 1 choice of reacting atoms it relaxed 96 poses with the bonds half made, tried to climb from 2 of them to saddles, and drove the bonds from 10 other starts, and found 9 paths, repeats included. One of the lowest paths was then tried in DFT. Each saddle has a negative curvature in DFT, and was followed down on both sides. A lower path, or another reaction altogether, may exist.", "zero_point_terms": "They are harmonic, from the vibrations of 11 atoms at and around the reacting bonds, with all the others held. Each is for r²SCAN+rVV10's own states, and needn't suit a method whose value is between others.", "warnings": "The optimiser's points go through the program's interface for dynamics, which can warn of a trajectory's energy whenever the search jumps to an unrelated structure. A real change of electronic state at a given structure shows against its single point, and is then listed as a doubt."}, "known_errors": ["This sort of step missed our check against measurements. Against 6 measured barriers to the desorption of H₂ from Si, Ge and diamond, and of HCl and HBr from Ge, with zero-point terms added and the lowest of our mechanisms for each, r²SCAN+rVV10 was off by 0.33 eV on average (15% of their mean size), and too high in 4. On the same structures the error was 0.34 eV (15%) in HSE06-D3(BJ), 0.43 eV (19%) in rev-vdW-DF2, 0.49 eV (21%) in RPBE. Of 8 differences over 0.3 eV between those cases, r²SCAN+rVV10 had the right sign in 8, and was off by 0.63 eV (39%) on average. Most of the references rest on desorption peaks with an assumed prefactor, and are uncertain by about 15%. The largest misses, on diamond, are each for one mechanism. ", "In 94 random steps of this kind, a second search with two to four times the tries found a path more than 0.1 eV lower, or one with no barrier, in 6, where barriers averaged 1.0 eV. Six slower ones hadn't ended, and neither search can find a mechanism that wasn't among its routes.", "On our structures, mostly of non-metals, VASP's single points repeated 133 of r²SCAN+rVV10's barriers to 0.008 eV on average (1% of their mean size), and 159 reaction energies to 0.012 eV (1%). A finer k-mesh moved such values by under 0.01 eV on average (under 1%), and by 0.17 eV at most.", "Energies are electronic ones, extrapolated to no smearing, with no zero-point, thermal or entropy terms and no spin–orbit coupling. They hold for this slab and coverage, and the slab's size wasn't varied for this case."], "doubts": ["Some of these results are doubtful; see the notes after them."], "reacting_bonds": {"site_and_mechanism": "the two groups join and leave", "bonds_to_form": ["C74–H73"], "bonds_to_break": ["Ga5–C74", "As2–H73"]}, "outcome": "One saddle was found on the path.", "values": [{"quantity": "barrier", "definition": "The energy of the saddle less that of the surface before the step. The path itself starts 0.42 eV above the latter, and no barrier between those two was calculated.", "eV": {"r²SCAN+rVV10": 1.58, "HSE06-D3(BJ)": 1.67, "rev-vdW-DF2": 1.5, "RPBE": 1.53, "ωB97M-V": 1.86}, "agreement": "The slab's 4 methods with dispersion span 0.36 eV, or 23% of r²SCAN+rVV10's value.", "zero_point_term_to_add_eV": {"r²SCAN+rVV10": -0.07}}, {"quantity": "reverse barrier", "definition": "The energy of the saddle less that of the path's end.", "eV": {"r²SCAN+rVV10": 1.85, "HSE06-D3(BJ)": 1.92, "rev-vdW-DF2": 1.87, "RPBE": 2.01, "ωB97M-V": 2.1}, "agreement": "The slab's 4 methods with dispersion span 0.25 eV, or 14% of r²SCAN+rVV10's value.", "zero_point_term_to_add_eV": {"r²SCAN+rVV10": -0.12}}, {"quantity": "reaction energy", "definition": "The energy of the products apart less that of the surface before the step. It's negative where the step releases energy. The surface after is the lowest of 2 relaxed forms.", "eV": {"r²SCAN+rVV10": -0.08, "HSE06-D3(BJ)": -0.03, "rev-vdW-DF2": -0.23, "RPBE": -0.6, "ωB97M-V": -0.02}, "agreement": "The slab's 4 methods with dispersion agree on the sign, and span 0.21 eV. RPBE, without dispersion, has the same sign as r²SCAN+rVV10.", "zero_point_term_to_add_eV": {"r²SCAN+rVV10": 0.03}}, {"quantity": "reaction energy before anything leaves", "definition": "The energy of the path's end less that of the surface before the step.", "eV": {"r²SCAN+rVV10": -0.27, "HSE06-D3(BJ)": -0.26, "rev-vdW-DF2": -0.38, "RPBE": -0.48, "ωB97M-V": -0.24}, "agreement": "The slab's 4 methods with dispersion agree on the sign, and span 0.14 eV, or 52% of r²SCAN+rVV10's value. RPBE, without dispersion, has the same sign as r²SCAN+rVV10.", "zero_point_term_to_add_eV": {"r²SCAN+rVV10": 0.06}}, {"quantity": "desorption energy of what leaves", "definition": "The energy of the products apart less that of the path's end. It includes the surface's relaxation afterwards, and no barrier to it was searched for.", "eV": {"r²SCAN+rVV10": 0.19, "HSE06-D3(BJ)": 0.23, "rev-vdW-DF2": 0.15, "RPBE": -0.12, "ωB97M-V": 0.22}, "agreement": "The slab's 4 methods with dispersion agree on the sign, and span 0.08 eV, or 42% of r²SCAN+rVV10's value. RPBE, without dispersion, has the opposite sign to r²SCAN+rVV10.", "zero_point_term_to_add_eV": {"r²SCAN+rVV10": -0.02}}], "rate_constants": {"about": "log₁₀ of rates in s⁻¹ over one saddle at one site, by harmonic transition-state theory. Each takes its method's energies, and r²SCAN+rVV10's quantum vibrations of the atoms that the zero-point terms cover, with those under 50 cm⁻¹ raised to that. The spread is that of the methods with dispersion. It isn't the whole error, since tunnelling, other paths, anharmonic motion and the other atoms' entropy are left out. None is given where a barrier is too low for the theory, or from a molecule that the method binds by under 3kT. They haven't been checked against measurements, and aren't rates of growth or etching.", "tables": [{"of": "From the surface before the step over the saddle.", "rates": [{"celsius": 400, "log10_per_second": {"r²SCAN+rVV10": 1.5, "HSE06-D3(BJ)": 0.9, "rev-vdW-DF2": 2.1, "RPBE": 1.9, "ωB97M-V": -0.6}, "spread_in_decades": 2.7}, {"celsius": 550, "log10_per_second": {"r²SCAN+rVV10": 3.6, "HSE06-D3(BJ)": 3.1, "rev-vdW-DF2": 4.1, "RPBE": 3.9, "ωB97M-V": 1.9}, "spread_in_decades": 2.2}, {"celsius": 700, "log10_per_second": {"r²SCAN+rVV10": 5.1, "HSE06-D3(BJ)": 4.6, "rev-vdW-DF2": 5.5, "RPBE": 5.3, "ωB97M-V": 3.6}, "spread_in_decades": 1.9}]}, {"of": "Backwards from the path's end over the saddle. The molecule can desorb instead, so this doesn't rank gases by how readily they react.", "rates": [{"celsius": 400, "log10_per_second": {"r²SCAN+rVV10": null, "HSE06-D3(BJ)": -2.9, "rev-vdW-DF2": null, "RPBE": null, "ωB97M-V": -4.2}}]}]}, "states": {"about": "All of these are r²SCAN+rVV10's, unless a key names another method. An atom's number is its place in the cell, and a bonded neighbour is any atom within about 1.3 times the sum of the covalent radii, which at a saddle can be a mere contact. Energies count from the surface before the step, with any arriving gas far away. An imaginary wavenumber is from DFT's curvature along a direction that the optimiser's model gave, so its size is a lower limit. Stiff vibrations are the harmonic ones above 1300 cm⁻¹, of the atoms around the reacting bonds alone. A slab's gap and edges are those of the whole thin slab at its k-points, surface states and underside included, so they aren't the material's own. Those points omit Γ, so they can overstate even the slab's gap, and serve only to compare states. Where a molecule has no bound empty level, its LUMO is a state of its box. The dipole is the whole cell's, and is positive where its positive end is on top.", "in_order": [{"state": "the surface before the step", "is": "a minimum", "energy_eV": 0.0, "lengths_Å": {"C74–H73": 3.99, "Ga5–C74": 1.97, "As2–H73": 1.51}, "stiff_vibrations_per_cm": [1444, 1446, 2180, 3023, 3111, 3116], "bonded_neighbours_Å": {"As2": "H73 1.51, Ga4 2.47, Ga14 2.47, Ga5 2.63", "Ga5": "C74 1.97, As17 2.48, As3 2.48, As2 2.63", "H73": "As2 1.51", "C74": "H75 1.09, H76 1.09, H77 1.09, Ga5 1.97"}, "bader_charges_e": {"As2": -0.3, "Ga5": 0.93, "H73": -0.22, "C74": -0.39}, "gap_eV": {"r²SCAN+rVV10": 1.8, "HSE06-D3(BJ)": 2.19}, "band_edges_from_the_vacuum_eV": {"r²SCAN+rVV10": {"highest_filled": -5.42, "lowest_empty": -3.62}, "HSE06-D3(BJ)": {"highest_filled": -5.61, "lowest_empty": -3.42}}, "dipole_e_Å": -0.06}, {"state": "the path's start", "is": "a minimum", "energy_eV": 0.42, "lengths_Å": {"C74–H73": 3.12, "Ga5–C74": 1.96, "As2–H73": 1.55}, "other_bonds_since_the_reactants": "As2–Ga5 parted"}, {"state": "the saddle", "is": "a saddle", "energy_eV": 1.58, "lengths_Å": {"C74–H73": 1.57, "Ga5–C74": 2.13, "As2–H73": 1.84}, "angles_deg": {"Ga5–C74–H73": 53, "As2–H73–C74": 168}, "imaginary_wavenumber_per_cm": 1161, "stiff_vibrations_per_cm": [1421, 1439, 1481, 2993, 3079, 3143], "bonded_neighbours_Å": {"As2": "H73 1.84, Ga4 2.44, Ga14 2.47, Ga5 2.87", "Ga5": "H73 1.73, C74 2.13, As17 2.41, As3 2.42, As2 2.87", "H73": "Ga5 1.73, As2 1.84", "C74": "H76 1.09, H75 1.09, H77 1.10, Ga5 2.13"}, "bader_charges_e": {"As2": -0.57, "Ga5": 0.86, "H73": 0.01, "C74": -0.39}, "gap_eV": {"r²SCAN+rVV10": 1.82, "HSE06-D3(BJ)": 2.2}, "dipole_e_Å": -0.04}, {"state": "the path's end", "is": "a minimum", "energy_eV": -0.27, "lengths_Å": {"C74–H73": 1.09, "Ga5–C74": 3.23, "As2–H73": 3.33}, "bonded_neighbours_Å": {"As2": "Ga4 2.45, Ga5 2.46, Ga14 2.47", "Ga5": "As17 2.43, As2 2.46, As3 2.46", "H73": "C74 1.09", "C74": "H76 1.09, H75 1.09, H73 1.09, H77 1.09"}, "bader_charges_e": {"As2": -0.63, "Ga5": 0.69, "H73": -0.01, "C74": -0.02}, "gap_eV": {"r²SCAN+rVV10": 1.77, "HSE06-D3(BJ)": 2.15}, "dipole_e_Å": -0.07}, {"state": "the surface after the step", "is": "a minimum", "bonded_neighbours_Å": {"As2": "Ga5 2.45, Ga4 2.45, Ga14 2.47", "Ga5": "As17 2.43, As2 2.45, As3 2.45"}, "bader_charges_e": {"As2": -0.62, "Ga5": 0.67}, "gap_eV": {"r²SCAN+rVV10": 1.76, "HSE06-D3(BJ)": 2.14}, "band_edges_from_the_vacuum_eV": {"r²SCAN+rVV10": {"highest_filled": -5.54, "lowest_empty": -3.78}, "HSE06-D3(BJ)": {"highest_filled": -5.71, "lowest_empty": -3.57}}, "dipole_e_Å": -0.15}, {"state": "the leaving gas", "is": "a molecule of CH₄", "lengths_Å": {"C74–H73": 1.09}, "bonded_neighbours_Å": {"H73": "C74 1.09", "C74": "H75 1.09, H77 1.09, H76 1.09, H73 1.09"}, "bader_charges_e": {"H73": -0.01, "C74": 0.02}, "homo_lumo_gap_eV": {"r²SCAN+rVV10": 9.73, "HSE06-D3(BJ)": 10.18}}]}, "structures": {"about": "Positions in Å of the reacting groups and the atoms that hold them, with the vacuum along +z. The slab is periodic in its plane, so two bonded atoms may be printed a cell apart. The minima and saddles are r²SCAN+rVV10's.", "the path's start": "As2 3.97 1.26 15.25; As3 8.28 1.24 15.33; Ga4 1.91 2.40 14.64; Ga5 6.66 3.05 15.20; Ga14 4.06 -0.09 13.18; As17 6.22 4.32 13.15; H73 4.79 2.34 14.52; C74 6.12 3.88 16.88; H75 5.15 4.38 16.77; H76 6.05 3.13 17.67; H77 6.86 4.63 17.16", "the saddle": "As2 4.02 1.19 15.35; As3 8.26 1.20 15.33; Ga4 2.01 2.39 14.67; Ga5 6.41 2.71 14.89; Ga14 4.14 -0.02 13.21; As17 6.16 4.31 13.11; H73 5.03 2.61 15.93; C74 5.88 3.67 16.72; H75 4.96 4.27 16.78; H76 6.01 3.05 17.60; H77 6.71 4.38 16.65", "the path's end": "As2 4.11 1.25 15.30; As3 8.23 1.25 15.31; Ga4 2.05 2.42 14.66; Ga5 6.17 2.44 14.68; Ga14 4.11 -0.06 13.21; As17 6.17 4.33 13.16; H73 5.21 3.72 17.25; C74 6.19 4.17 17.41; H75 6.08 5.04 18.05; H76 6.85 3.44 17.88; H77 6.61 4.50 16.46"}, "notes_on_the_results": {"doubts": ["The path's start lies 0.42 eV above the surface before the step. No path up to it was converged, so a higher saddle may lie there."]}, "run_times": ["relaxations with the learned potential PET-MAD and D3(BJ) (77 atoms): 38 s on 8 vCPUs (AMD EPYC).", "search for the step's paths with the learned potential PET-MAD and D3(BJ) (77 atoms): 922 s on 16 vCPUs (AMD EPYC).", "r²SCAN+rVV10 relaxation in our DFT code, with the learned potential PET-MAD choosing the steps, 3 runs (72 to 77 atoms): 87 to 122 s each on 16 vCPUs (AMD EPYC, Intel Xeon).", "r²SCAN+rVV10 single point in our DFT code, with a search for lower electronic states, 7 runs (72 to 77 atoms): 122 to 427 s each on 16 vCPUs (AMD EPYC, AMD EPYC 9755, Intel Xeon).", "r²SCAN+rVV10 search for saddles and their ends in our DFT code, with the learned potential PET-MAD choosing the steps (77 atoms): 1,560 s on 16 vCPUs (Intel Xeon).", "r²SCAN+rVV10 relaxation of a molecule in our DFT code, with the learned potential PET-MAD choosing the steps (5 atoms): 14 s on 8 vCPUs (AMD EPYC).", "r²SCAN+rVV10 single point of a molecule in our DFT code, with a search for lower electronic states (5 atoms): 21 s on 8 vCPUs (AMD EPYC).", "rev-vdW-DF2 single point of a molecule in our DFT code, with a search for lower electronic states (5 atoms): 13 s on 8 vCPUs (AMD EPYC).", "RPBE single point of a molecule in our DFT code, with a search for lower electronic states (5 atoms): 8 s on 8 vCPUs (AMD EPYC).", "HSE06-D3(BJ) single point of a molecule in our DFT code, with a search for lower electronic states (5 atoms): 36 s on 8 vCPUs (Intel Xeon).", "ωB97M-V single point of a molecule in our DFT code, with a search for lower electronic states (5 atoms): 92 s on 8 vCPUs (Intel Xeon).", "rev-vdW-DF2 single point in our DFT code, with a search for lower electronic states (77 atoms): 143 s on 16 vCPUs (Intel Xeon).", "RPBE single point in our DFT code, with a search for lower electronic states (77 atoms): 164 s on 16 vCPUs (Intel Xeon).", "HSE06-D3(BJ) single point in our DFT code, with a search for lower electronic states (77 atoms): 24 s on one H100.", "ωB97M-V single point in our DFT code, with a search for lower electronic states (77 atoms): 65 s on one H100.", "rev-vdW-DF2 single points on 3 structures in our DFT code, with a search for lower electronic states (77 atoms): 959 s on 16 vCPUs (Intel Xeon).", "RPBE single points on 3 structures in our DFT code, with a search for lower electronic states (77 atoms): 807 s on 16 vCPUs (Intel Xeon).", "HSE06-D3(BJ) single points on 3 structures in our DFT code, with a search for lower electronic states (77 atoms): 76 s on one H100.", "ωB97M-V single points on 3 structures in our DFT code, with a search for lower electronic states (77 atoms): 188 s on one H100.", "r²SCAN+rVV10 force constants by finite differences in our DFT code, 4 runs (72 to 77 atoms): 1,112 to 2,441 s each on 16 vCPUs (Intel Xeon).", "r²SCAN+rVV10 force constants by finite differences in our DFT code (5 atoms): 63 s on 8 vCPUs (AMD EPYC)."]}